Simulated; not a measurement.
{"film": "amorphous Ga–Zn oxide (Ga:Zn = 1:1)", "defect": "a proton", "series": "Protons in whole cells of amorphous In–Ga–Zn oxides, from film to film", "method": "Plane-wave PAW DFT in our DFT code, at the one k-point (¼, ¼, ¼) and at the film's own fixed lattice. r²SCAN found the structures, with the middle of a smooth cutoff at 330 eV in the searches and then at 540 eV. HSE06, DD-PBE0 and HISS are single points at those structures, at 510 eV. DD-PBE0 has 1/ε∞ = 0.306 of exact exchange, by the film's calculated ε∞, and HISS is a double range-separated hybrid. An even number of electrons was relaxed without spin, and then tested for a lower magnetic state in r²SCAN, but not in the hybrids. \"HSE06, relaxed\" has each structure converged again in HSE06. The search alone was at the k-point (½, ½, ½). A site is named by the metals about its O in the perfect film. The proton was relaxed from three starts on every O, and from more on the lower ones, with no anneal of the film. The hydride was relaxed in holes throughout the cell, and again about the lowest. A minimum or a hop wasn't kept if its atoms that move over 0.5 Å are 20 or more, and form a chain across the cell, and so join their own images. A glass can relax for good when it's disturbed. So at low or limiting minima the defect was undone and the film relaxed, and any gain of over 0.05 eV was added back there, and at each minimum that is nearer to that film than to the first. That test can miss a gain, so a low site may still owe some of its depth to one. It can also find a gain that a form hadn't taken, which puts that form too high. At −1, H was also searched throughout the cell as a hydroxyl beside two electrons that metals trap, mostly by drawing two metals together as the O between them made way. That search was at (¼, ¼, ¼), and passed over any form whose undoing left the glass itself lower. Each such form has its own correction for images. It had no hops, so how fast it arises is unknown. The table's energies are r²SCAN single points at 540 eV on the search's structures. An O's lowest minimum may also be one that the search for hops came upon, and the low sites were searched hardest. The cell's lowest were relaxed again at 540 eV. A linear fit of ours, of the hybrids' energies to interatomic distances, then picked any further minima of charge +1 that a hybrid might put under the lowest, and up to three of those were converged too. One was passed over if it lay in another relaxed film, or if its own or a neighbour's undoing showed a gain in r²SCAN, or by that fit one of over half its depth in a hybrid. No value is the fit's. A formation energy has the Fermi level at the same method's conduction edge, with the atoms at rest, counts O from ½O₂ and H from ½H₂, and has Kumagai and Oba's correction for a charge's images, as the mean over the cell's converged structures at that charge. The level is the Fermi level at which the lowest forms that were found at the two charges tie, wherever they lie in the cell. It's counted from that edge, so one in the gap is negative. Lengths, charges and harmonic wavenumbers are r²SCAN's. In, Ga and Zn count as bonded to O within 2.65, 2.35 and 2.5 Å, and to H within 2.45, 2.2 and 2.25. A bond to O is broken or made if it passes that by 0.15 Å on both sides.", "film's_making": "The film is modelled by 8 cubic, periodic and stoichiometric cells of 162 atoms, with no surface and no hydrogen of their own. A learned potential cooled each from a melt, at 10 K/ps from 1,900 to 700 K, at no pressure. r²SCAN relaxed the cells to zero pressure, though a cube keeps a shear stress of about 1 GPa, and aged them: it put a vacancy (neutral, and +2) or a proton at each O, or a hydride beside each metal atom, relaxed, undid that and relaxed again, and kept any form that was over 0.04 eV lower with no O–O or metal–metal bond. A wider search can still find lower ones. A sputtered or ALD film isn't made so, and its structure may differ.", "known_errors": "In six cells of different compositions, r²SCAN's search for the proton went on with more starts at every O and about 70% more hops, which lowered the lowest site in one, by 0.06 eV. An anneal by a learned potential, of 32 ps at up to 900 K, then led to a deeper site in two, by 0.12 and 0.18 eV (9 and 15% of the long-range barrier), or in all six, by up to 0.5, if changes that span the cell count. None of those cells was of lowered density. Some of a site's depth in a hybrid may be a gain of the film's that r²SCAN lacks. The remaining tests were of defects at single sites in such films. Forms in five compositions were relaxed again in cells eight times as large, in r²SCAN at the lower cutoff and with no new search. Some bare vacancies then gave their electrons to the band, and fell by 0.4 to 1.5 eV (30% of r²SCAN's gap or more), so the small cell can hold forms that a film wouldn't. They were all three neutral ones whose filled level lay within 0.3 eV of the conduction edge, three of 13 from there to 0.7, and seven of nine at +1 within 0.6, but none of 13 deeper forms. With electrons kept at the defect, 39 levels moved by 0.05 eV (root mean square; 4% of that gap), and 81 formation energies by 0.06, but 20 others, in which more than five atoms move over 0.5 Å, by 0.18 (15%). At the same structures, 16 r²SCAN levels differed in VASP by 0.04 eV, and 40 formation energies by 0.07 (root mean squares; 3 and 5% of the gap). From each method's conduction edge, 29 levels lay on average 0.57 eV higher in r²SCAN than in the RPA with G₀W₀'s edge, and 0.40 higher in HSE06 (19 and 14% of G₀W₀'s gap). DD-PBE0's and HISS's differed from the RPA's by 2 and 5% of it (root mean squares), though their gaps are 17% wider. Those tests were made before the hydroxyl was searched at −1. With about twice the starts its energy stayed within 0.05 eV at 17 of 24 sites, fell at six, by up to 0.3 eV (about 25% of r²SCAN's gap), and rose at one, by 0.4. A site then also starts from the whole cell's other minima, which lowered about one in eight, by a median of 0.3 eV and up to 1.2. Others may be missed by as much. In cells eight times as large, 20 forms with two electrons trapped beside one H were relaxed again too. Five of the nine whose filled level lay over r²SCAN's conduction edge or within 0.3 eV of it gave them to the band, but none of 11 deeper ones. With their electrons kept, their levels moved by 0.05 eV (root mean square; 3% of r²SCAN's gap). With the hydroxyl, 13 r²SCAN levels differed in VASP by 0.02 eV (2% of the gap), and 11 lay on average 0.57 eV over the RPA's, HSE06's 0.36 over, DD-PBE0's 0.04 under and HISS's 0.06 over (19, 12, 1 and 2% of G₀W₀'s gap). The correction for images puts its whole charge at the H, which by a model of two point charges lowers its level by about 0.02 eV.", "lab_check": "We found no measured thermodynamic level or formation energy of this defect in an amorphous film, so those and their trends with composition are unchecked. r²SCAN and HSE06 make H a shallow donor in crystalline ZnO, In₂O₃ and β-Ga₂O₃, as H or muonium is observed to be, while DD-PBE0 and HISS put its (+1/−1) level 0.3 eV under β-Ga₂O₃'s conduction edge. In dense amorphous InGaZnO₄ each method makes the lowest H⁺ stabler than the lowest H⁻ up to the conduction edge, in all eight cells, and in HSE06 no neutral atom was stable at any of 58 sites, as measured carriers and muons imply. A hydroxyl beside two trapped electrons, which was searched after that check, is stabler than the cell's lowest H⁺ at the edge in one of them in DD-PBE0 and HISS, and in none in r²SCAN or HSE06. With no bar set, H⁻'s filled level there (at the 50 or so sites where it stood out from the valence band) was on average 27% shallower in HSE06 than a measured state that grows with H but may be OH's, and 3 to 6% deeper in HISS and DD-PBE0. Five of hydrogen's harmonic wavenumbers in crystalline ZnO and In₂O₃ were 5.3% from measured ones in r²SCAN (root mean square, with the stretches' anharmonicity taken out), which just misses our bar of 5%. HSE06's gap of amorphous InGaZnO₄ is 21% under measured ones, and DD-PBE0's and HISS's are 8 to 9% over.", "cell": {"name": "cell 2", "atoms": "Ga36 Zn36 O90", "side_Å": 12.53, "film's_density_g/cm³": 5.17, "defects_per_cm³": "5e+20"}, "table_in_r²SCAN": {"columns": "the O and its metals; and at its lowest minimum, H's distances to that O and to the next in Å, the furthest move of an atom of the film in Å, and the energy. Energies are in eV, over the table's lowest.", "rows": ["72 Ga2Zn 0.988 1.86 0.4 0.79", "73 Zn4 0.979 1.84 1.2 0.42", "74 Ga2Zn 0.994 1.66 0.6 0.47", "75 GaZn2 0.977 2.06 0.5 0.20", "76 GaZn3 1.001 1.73 1.9 0.65", "77 Ga2Zn2 0.988 1.71 0.7 0.62", "78 Ga2Zn 1.018 1.57 1.0 0.41", "79 GaZn3 1.003 1.65 0.6 1.23", "80 Ga2Zn 1.013 1.61 0.5 0.92", "81 Ga3Zn 0.985 1.88 1.2 0.89", "82 GaZn2 1.001 1.69 0.4 0.69", "83 Ga2Zn2 0.985 1.97 0.7 1.41", "84 Ga2Zn 0.982 1.96 0.8 0.63", "85 Ga2Zn2 0.987 1.90 1.0 1.36", "86 Zn3 0.975 2.30 0.2 0.26", "87 Ga3 0.996 2.02 0.7 1.07", "88 Ga2Zn 0.977 1.88 0.9 0.34", "89 Ga2Zn2 0.990 1.80 0.7 1.48", "90 Ga2Zn 1.004 1.65 0.8 1.41", "91 Ga2Zn 1.008 1.57 1.0 0.00", "92 GaZn2 0.992 1.88 0.4 0.50", "93 GaZn3 0.973 2.17 0.8 0.37", "94 Ga2Zn2 1.052 1.50 1.2 0.83", "95 Ga3 0.980 1.96 1.2 1.04", "96 GaZn2 0.984 1.93 0.7 0.31", "97 Ga2Zn 0.999 1.69 0.7 0.31", "98 Ga2Zn2 0.978 2.00 1.5 0.23", "99 Ga2Zn 0.966 2.04 0.7 0.92", "100 GaZn2 0.974 2.28 0.8 0.62", "101 GaZn3 0.977 2.43 0.6 1.33", "102 Ga3 0.980 2.06 0.7 1.06", "103 GaZn2 0.978 2.00 0.4 0.61", "104 Ga2Zn2 1.037 1.51 0.8 0.85", "105 GaZn3 0.967 2.35 1.3 1.02", "106 Ga3 0.998 1.56 0.8 0.84", "107 Ga2Zn 0.974 2.14 0.4 1.21", "108 Ga2Zn2 0.979 2.02 1.4 1.39", "109 Ga3 0.972 2.10 0.3 1.39", "110 Ga2Zn 0.970 2.58 0.4 1.27", "111 Ga2Zn 1.006 1.70 0.6 0.76", "112 Ga3 0.984 1.90 1.4 0.66", "113 GaZn2 1.007 1.68 0.4 0.33", "114 GaZn2 1.018 1.62 0.7 0.75", "115 Ga2Zn 0.970 2.34 1.1 0.83", "116 Ga2Zn 0.974 2.01 0.9 0.70", "117 Ga2Zn 0.999 1.73 1.1 0.71", "118 Ga3 0.984 2.12 0.6 1.49", "119 Ga2Zn 0.986 1.83 0.4 0.58", "120 Ga2Zn2 1.037 1.53 0.6 1.29", "121 Ga2Zn2 0.975 2.39 0.4 1.26", "122 Ga3 1.018 1.74 0.4 1.39", "123 Ga2Zn 0.972 2.21 0.4 0.64", "124 Ga2Zn 1.022 1.60 0.4 1.11", "125 Ga3Zn 0.987 1.81 1.4 0.91", "126 GaZn3 1.006 1.69 1.1 0.72", "127 GaZn2 1.001 1.71 0.5 0.68", "128 GaZn2 0.975 2.33 0.7 0.51", "129 Ga2Zn 1.028 1.59 0.5 1.04", "130 Ga2Zn 0.984 2.08 0.4 0.46", "131 Ga3 1.007 1.62 0.3 0.93", "132 Zn4 0.985 1.76 0.5 0.49", "133 GaZn2 0.987 1.84 0.8 0.20", "134 Ga2Zn 1.005 1.75 0.7 0.74", "135 GaZn3 0.988 1.81 0.7 0.68", "136 Ga2Zn 1.052 1.43 0.4 0.19", "137 GaZn3 0.974 2.24 0.7 0.49", "138 Ga2Zn 0.970 2.58 0.7 0.25", "139 Ga2Zn 0.978 2.03 1.1 1.31", "140 Ga3 1.019 1.58 0.7 1.77", "141 GaZn2 1.013 1.55 0.3 0.55", "142 GaZn3 0.987 1.76 1.4 0.70", "143 Ga2Zn 0.988 2.07 0.6 0.97", "145 Zn4 0.967 2.58 1.6 0.10", "146 Ga2Zn 0.990 2.08 0.6 0.73", "147 GaZn2 0.995 1.71 0.6 0.35", "148 Ga4 1.004 1.54 0.4 1.42", "149 Ga2Zn 1.034 1.49 0.9 0.37", "150 GaZn3 0.977 1.84 1.2 0.26", "151 Ga2Zn2 0.972 2.23 1.3 0.50", "152 Zn4 0.969 2.40 0.9 1.04", "153 GaZn2 1.036 1.46 0.4 0.14", "154 GaZn2 0.979 1.86 0.3 0.63", "155 GaZn2 0.980 2.19 0.5 0.56", "156 GaZn3 1.034 1.48 0.5 0.71", "157 GaZn3 1.040 1.53 1.5 0.76", "158 GaZn2 1.029 1.55 0.5 0.38", "159 GaZn2 1.003 1.68 0.2 0.34", "160 Ga2Zn 0.974 1.79 0.5 0.97", "161 Zn4 0.992 1.74 0.6 0.91"], "mean_eV": 0.76, "standard_deviation_eV": 0.39, "mean_by_metals_eV": {"GaZn2": "0.46 at 18 sites", "Zn4": "0.59 at 5 sites", "Ga2Zn": "0.73 at 29 sites", "GaZn3": "0.74 at 12 sites", "Ga2Zn2": "1.02 at 11 sites", "Ga3": "1.17 at 10 sites"}}, "O_on_which_no_minimum_was_kept": {"Ga3": 1}, "cell's_gap_eV": {"r²SCAN": 1.89, "HSE06": 3.14, "DD-PBE0": 4.41, "HISS": 4.07, "HSE06, relaxed": 3.17}, "lowest_at_charge_+1": [{"site": "O 91 (Ga2Zn)", "its_metals_in_the_perfect_film_(and_how_many_O_each_has)": "Ga at 1.82 Å (4 O), Ga at 1.91 Å (5 O), Zn at 1.98 Å (4 O)", "hydrogen_is": "a hydroxyl", "hydrogen": [{"nearest_O_Å": 1.007, "next_O_Å": 1.57, "between_those_O_Å": 2.57, "nearest_O's_metals": "Ga at 1.85 Å (4 O), Zn at 2.01 Å (4 O)", "Bader_charge_e": 0.63}], "H's_wavenumbers_cm⁻¹": [2877, 1244, 1021], "film's_change": {"furthest_move": "Ga by 0.96 Å", "move_over_0.5_Å": "3 Ga, 5 O and 2 Zn", "bonds_broken": "3 Ga–O and 2 Zn–O", "bonds_made": "4 Ga–O and 2 Zn–O"}, "atoms_within_3.5_Å_xyz": "H 0.00 0.00 0.00; O -0.72 -0.61 -0.36; O 0.95 1.17 0.44; Ga -2.20 -0.25 0.70; Zn -0.90 0.14 -2.21; Ga 2.58 0.23 0.32; Ga 0.51 2.51 -0.86; O 0.60 1.43 -2.34; O 2.31 -1.63 0.37; Zn 0.89 1.61 2.38; O -2.59 1.36 1.36; O -1.95 -1.17 2.35; Ga 1.25 -3.09 0.15; Ga -0.39 -2.14 2.58; O -1.25 3.09 -0.65; Zn 2.12 0.24 -2.71", "formation_energy_eV": {"r²SCAN": -0.64, "HSE06": -0.41, "DD-PBE0": 0.12, "HISS": 0.03, "HSE06, relaxed": -0.4}, "notes": ["Here or in a minimum beside it the film itself has relaxed for good, for which 0.05 eV, from the search, was added to every method's energy."]}, {"site": "O 145 (Zn4)", "its_metals_in_the_perfect_film_(and_how_many_O_each_has)": "Zn at 1.94 Å (4 O), Zn at 1.95 Å (4 O), Zn at 1.99 Å (3 O), Zn at 2.11 Å (5 O)", "hydrogen_is": "a hydroxyl", "hydrogen": [{"nearest_O_Å": 0.966, "next_O_Å": 2.57, "between_those_O_Å": 3.06, "nearest_O's_metals": "Zn at 1.97 Å (4 O), Zn at 2.02 Å (4 O), Zn at 2.12 Å (5 O)", "Bader_charge_e": 0.58}], "H's_wavenumbers_cm⁻¹": [3744, 800, 720], "film's_change": {"furthest_move": "Zn by 1.59 Å", "move_over_0.5_Å": "2 Zn and 1 O", "bonds_broken": "3 Zn–O", "bonds_made": "1 Ga–O and 3 Zn–O"}, "atoms_within_3.5_Å_xyz": "H 0.00 0.00 0.00; O 0.82 0.05 -0.52; Zn 1.22 -1.84 -1.13; Zn 0.51 0.97 -2.22; Zn 2.19 0.89 0.86; O 0.35 0.88 2.39; Zn -1.54 0.99 2.37; O -0.50 -2.33 -2.10; O 2.53 -0.70 1.86; Ga 1.10 -0.79 2.96; O -0.23 -2.06 2.52; O -0.22 2.74 -1.78; O -1.22 0.18 -3.18; O 1.76 -2.90 0.42; O -3.09 0.49 1.47", "formation_energy_eV": {"r²SCAN": -0.55, "HSE06": -0.26, "DD-PBE0": 0.22, "HISS": 0.04, "HSE06, relaxed": -0.24}}], "lowest_H⁻_at_charge_−1,_from_144_starts": [{"hydrogen_is": "H on metal", "hydrogen": [{"nearest_O_Å": 2.738, "its_metals": "Zn at 1.68 Å (3 O), Zn at 1.74 Å (3 O)", "Bader_charge_e": -0.45}], "H's_wavenumbers_cm⁻¹": [1462, 998, 576], "film's_change": {"furthest_move": "Zn by 0.71 Å", "move_over_0.5_Å": "2 Zn", "bonds_broken": "3 Zn–O", "bonds_made": "1 Zn–O"}, "atoms_within_3.5_Å_xyz": "H 0.00 0.00 0.00; Zn 1.31 0.69 -0.80; Zn -0.02 -1.72 0.27; O -0.66 0.01 2.66; Zn 1.32 -0.06 2.40; O 0.76 0.18 -2.64; O 1.40 -1.89 1.61; O 2.96 0.08 0.15; O -1.86 -2.24 0.63; O 1.40 -2.40 -1.18; O 1.50 2.66 -0.60; Zn -1.61 1.55 2.20; Zn -1.18 0.42 -2.97; Zn -2.59 1.89 -0.56; O -0.71 3.03 1.30; O -1.67 2.04 -2.14", "formation_energy_eV": {"r²SCAN": -0.01, "HSE06": -0.22, "DD-PBE0": -0.77, "HISS": -0.65, "HSE06, relaxed": -0.23}}, {"hydrogen_is": "H on metal", "hydrogen": [{"nearest_O_Å": 2.533, "its_metals": "Ga at 1.56 Å (3 O)", "Bader_charge_e": -0.39}], "H's_wavenumbers_cm⁻¹": [1920, 703, 590], "film's_change": {"furthest_move": "Ga by 0.81 Å", "move_over_0.5_Å": "1 Ga", "bonds_broken": "1 Ga–O and 1 Zn–O", "bonds_made": "1 Zn–O"}, "atoms_within_3.5_Å_xyz": "H 0.00 0.00 0.00; Ga 0.08 1.44 0.60; Zn 2.38 0.05 -0.42; O -1.73 -1.83 -0.28; O 1.83 1.88 -0.02; O 1.77 -0.85 -2.03; O -1.27 2.54 -0.04; O 0.04 1.57 2.43; O -2.47 0.66 -1.43; Ga -2.03 -1.09 -1.90; O 2.59 -0.58 1.42; O 0.34 -2.23 2.13; Ga -1.42 2.12 -2.01; Zn 1.56 0.46 2.82; Zn -0.95 -3.06 0.94; Ga 0.79 -2.40 -2.33; Zn -3.07 -1.25 1.06", "formation_energy_eV": {"r²SCAN": 0.46, "HSE06": 0.3, "DD-PBE0": -0.22, "HISS": -0.06, "HSE06, relaxed": 0.29}}], "level_(+1/−1)_with_H⁻_alone_at_−1,_from_the_conduction_edge_eV": {"r²SCAN": 0.32, "HSE06": 0.1, "DD-PBE0": -0.44, "HISS": -0.34, "HSE06, relaxed": 0.08}, "methods_agree_on_its_sign": false, "lowest_hydroxyls_beside_two_trapped_electrons_at_charge_−1,_from_375_starts": [{"hydrogen_is": "a hydroxyl", "hydrogen": [{"nearest_O_Å": 0.968, "next_O_Å": 2.33, "between_those_O_Å": 3.24, "nearest_O's_metals": "Zn at 2.03 Å (4 O), Zn at 2.04 Å (4 O), Zn at 2.27 Å (5 O)", "Bader_charge_e": 0.56}], "trapped_electrons": {"of_the_highest_filled_level": "Zn with 3 O has 17% (and gains 0.50 e), Zn with 3 O has 15% (and gains 0.38 e), Zn with 4 O has 14% (and gains 0.37 e)", "closest_of_those_metals": "Zn–Zn at 2.45 Å, against 2.75 in the perfect film"}, "H's_wavenumbers_cm⁻¹": [3687, 880, 692], "film's_change": {"furthest_move": "O by 3.42 Å", "move_over_0.5_Å": "1 O and 4 Zn", "bonds_broken": "6 Zn–O", "bonds_made": "5 Zn–O"}, "atoms_within_3.5_Å_xyz": "H 0.00 0.00 0.00; O 0.39 0.49 0.74; O -1.72 -0.63 -1.45; Zn -0.31 0.79 -2.19; Zn 0.35 -1.02 2.10; Zn 2.21 1.02 -0.02; O 1.66 0.34 -1.79; Zn -1.10 2.20 0.56; O -0.77 2.35 -1.27; O -1.24 -1.97 1.68; Zn -2.32 -2.27 0.11; O -2.42 1.55 1.89", "formation_energy_eV": {"r²SCAN": -0.13, "HSE06": -0.3, "DD-PBE0": -0.8, "HISS": -0.64, "HSE06, relaxed": -0.32}, "notes": ["The film doesn't go back once this form is undone, but in r²SCAN stays 1.08 eV over where it began, which could hide a gain of its own."]}, {"hydrogen_is": "a hydroxyl", "hydrogen": [{"nearest_O_Å": 0.969, "next_O_Å": 2.36, "between_those_O_Å": 2.94, "nearest_O's_metals": "Zn at 1.95 Å (4 O), Zn at 1.96 Å (4 O), Zn at 2.17 Å (5 O)", "Bader_charge_e": 0.58}], "trapped_electrons": {"of_the_highest_filled_level": "Zn with 2 O has 25% (and gains 0.65 e), Zn with 3 O has 20% (and gains 0.44 e)", "closest_of_those_metals": "Zn–Zn at 2.49 Å, against 4.04 in the perfect film"}, "H's_wavenumbers_cm⁻¹": [3679, 813, 688], "film's_change": {"furthest_move": "Zn by 1.64 Å", "move_over_0.5_Å": "4 Zn and 1 O", "bonds_broken": "4 Zn–O", "bonds_made": "2 Zn–O"}, "atoms_within_3.5_Å_xyz": "H 0.00 0.00 0.00; O 0.79 -0.15 -0.54; O 0.30 0.50 2.29; Zn 2.21 0.47 0.99; Zn 0.82 0.95 -2.14; Zn 0.83 -1.95 -1.31; Zn -1.41 1.49 1.64; Zn -0.39 3.09 0.03; O -0.30 2.51 -1.88; O 2.36 -1.33 1.75; Ga 0.94 -1.13 2.90; O -2.94 0.28 1.52", "formation_energy_eV": {"r²SCAN": -0.01, "HSE06": -0.24, "DD-PBE0": -0.76, "HISS": -0.61, "HSE06, relaxed": -0.26}, "notes": ["The film doesn't go back once this form is undone, but in r²SCAN stays 0.16 eV over where it began, which could hide a gain of its own."]}, {"hydrogen_is": "a hydroxyl", "hydrogen": [{"nearest_O_Å": 0.965, "next_O_Å": 2.28, "between_those_O_Å": 3.02, "nearest_O's_metals": "Zn at 2.08 Å (4 O), Zn at 2.13 Å (5 O), Zn at 2.17 Å (5 O)", "Bader_charge_e": 0.54}], "trapped_electrons": {"of_the_highest_filled_level": "Zn with 3 O has 21% (and gains 0.64 e), Zn with 3 O has 18% (and gains 0.41 e), Zn with 3 O has 11% (and gains 0.21 e)", "closest_of_those_metals": "Zn–Zn at 2.36 Å, against 3.19 in the perfect film"}, "H's_wavenumbers_cm⁻¹": [3727, 723, 670], "film's_change": {"furthest_move": "O by 3.12 Å", "move_over_0.5_Å": "1 O and 5 Zn", "bonds_broken": "6 Zn–O", "bonds_made": "5 Zn–O"}, "atoms_within_3.5_Å_xyz": "H 0.00 0.00 0.00; O 0.05 -0.14 -0.95; O -1.16 -1.03 1.67; Zn 0.31 0.42 2.25; O 2.08 0.12 1.41; Zn 0.27 1.71 -1.87; Zn 1.75 -1.39 -1.28; Zn -1.91 -0.84 -1.54; Ga -0.67 -2.60 0.67; O 1.02 -2.69 0.01; Zn 2.62 1.35 0.04; O -2.92 0.56 -0.35; Ga -2.86 -0.32 1.29; O 1.54 2.66 -0.79; O -2.16 -2.50 -0.43", "formation_energy_eV": {"r²SCAN": 0.19, "HSE06": -0.03, "DD-PBE0": -0.55, "HISS": -0.35, "HSE06, relaxed": -0.05}, "notes": ["The film doesn't go back once this form is undone, but in r²SCAN stays 1.16 eV over where it began, which could hide a gain of its own."]}], "that_level_with_the_lower_of_H⁻_and_a_hydroxyl_beside_two_trapped_electrons_eV": {"r²SCAN": 0.25, "HSE06": 0.06, "DD-PBE0": -0.46, "HISS": -0.34, "HSE06, relaxed": 0.04}, "methods_agree_on_that_one's_sign": false, "notes": ["The defect was undone at 79 minima of charge +1, and gains of up to 0.05 eV were added back at 9 of all 338."], "run_times": ["rough r²SCAN relaxations of a search, in our DFT code, 171 runs (162 to 163 atoms): 135 to 2,146 s each on 4 vCPUs (AMD EPYC, Intel Xeon).", "r²SCAN single points at the search's sites, with the search for lower states, in our DFT code, 4 runs (163 atoms): 64 to 101 s each on one H100.", "r²SCAN relaxation and single point, in our DFT code, 16 runs (162 to 163 atoms): 140 to 800 s each on 8 vCPUs (AMD EPYC, Intel Xeon).", "single points in HSE06, DD-PBE0, HISS, with the search for lower states, in our DFT code, 28 runs (162 to 163 atoms): 36 to 57 s each on one H100.", "HSE06 relaxation and single point, in our DFT code, 12 runs (162 to 163 atoms): 20 to 34 s each on one H100.", "single points in r²SCAN, HSE06, DD-PBE0, HISS, with the search for lower states, in our DFT code (162 atoms): 104 s on one H100.", "single points in HSE06, with the search for lower states, in our DFT code (162 atoms): 36 s on one H100.", "the whole cell's rough r²SCAN force constants, by finite differences, in our DFT code, 23 runs (163 atoms): 112 to 155 s each on one H100.", "r²SCAN saddle search and single point, in our DFT code, 16 runs (163 atoms): 176 to 610 s each on 8 vCPUs (AMD EPYC, Intel Xeon).", "HSE06 saddle search and single point, in our DFT code, 16 runs (163 atoms): 24 to 35 s each on one H100.", "the molecule H₂ in each method, in our DFT code (2 atoms): 50 s on one H200.", "r²SCAN force constants by finite differences, in our DFT code, 12 runs (163 atoms): 281 to 1,424 s each on 8 vCPUs (AMD EPYC, Intel Xeon).", "single points in HSE06, DD-PBE0, HISS, with the search for lower states, in our DFT code (163 atoms): 588 s on 16 vCPUs (AMD EPYC).", "HSE06 relaxation and single point, in our DFT code (163 atoms): 1,515 s on 16 vCPUs (Intel Xeon)."]}